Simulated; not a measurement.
{"material": "amorphous Sn₃₇In₃₁Si₂₃Hf₉ oxide", "nominal_atomic_percent": {"Hf": 3.16, "In": 10.9, "O": 64.85, "Si": 8.08, "Sn": 13.01}, "how_its_cells_were_made": "The learned potential PET-MAD-S 1.6 cooled 6 melts of about 100 atoms (starting temperature 3300 to 4100 K) at 74 to 91 K/ps, with its pressure corrected to DFT's, to 45% of their starting temperature, and then to 300 K in a few ps. VASP, in r²SCAN+rVV10 without spin, then relaxed each glass's atoms and volume at 0 K. Springs kept the hot anions from pairing. So fast a quench leaves more disorder than a real glass has, and the composition may really crystallise or unmix.", "cell": "Number 4 of 6. One cell's values scatter about the glass's.", "atoms_in_the_cell": {"Hf": 3, "In": 12, "O": 66, "Si": 8, "Sn": 13}, "structure": {"method": "A learned potential's quench, last relaxed in r²SCAN+rVV10 by our DFT code.", "cubic_cell_side_angstrom": 10.989, "positions_angstrom": {"Hf": [[8.1, 2.16, 3.86], [8.95, 9.03, 9.3], [6.23, 0.35, 8.54]], "In": [[5.1, 10.53, 5.54], [3.62, 10.6, 2.42], [5.23, 8.31, 9.75], [0.57, 1.17, 2.14], [8.17, 4.5, 10.53], [8.58, 5.94, 2.31], [9.74, 0.58, 7.08], [10.48, 8.04, 6.56], [10.83, 7.04, 0.38], [6.42, 5.14, 4.52], [2.77, 4.56, 3.34], [2.35, 10.25, 7.14]], "O": [[4.22, 3.17, 2.48], [8.45, 1.89, 5.85], [9.7, 8.79, 0.16], [4.82, 5.71, 3.34], [9.8, 7.76, 2.62], [0.96, 3.15, 1.73], [6.72, 3.36, 9.56], [1.66, 7.5, 10.27], [2.0, 0.56, 8.93], [8.33, 9.43, 4.02], [1.36, 2.74, 10.21], [4.83, 0.75, 3.78], [6.24, 2.98, 4.22], [1.37, 3.93, 4.68], [3.8, 2.95, 4.92], [9.9, 0.43, 1.07], [6.91, 4.75, 6.51], [5.11, 0.22, 0.95], [2.4, 6.55, 4.21], [0.0, 6.35, 5.49], [9.98, 10.69, 9.31], [9.35, 9.58, 7.22], [2.98, 5.57, 1.5], [9.37, 7.26, 8.38], [3.8, 8.55, 2.67], [0.43, 5.14, 10.92], [1.17, 5.98, 8.13], [7.29, 1.18, 2.36], [8.62, 4.59, 8.42], [7.02, 9.45, 9.39], [4.45, 3.86, 10.96], [6.6, 10.53, 6.87], [4.65, 1.66, 9.51], [5.88, 8.77, 4.58], [3.54, 7.28, 8.5], [3.17, 4.86, 6.48], [10.66, 1.94, 8.44], [3.48, 9.15, 5.66], [5.19, 6.56, 5.79], [3.63, 9.19, 0.01], [10.32, 3.92, 6.32], [1.23, 7.83, 1.83], [10.5, 10.66, 3.38], [7.31, 0.86, 10.71], [7.27, 6.88, 3.6], [10.67, 5.42, 2.89], [1.93, 0.12, 3.66], [6.16, 6.65, 8.52], [9.79, 3.07, 10.98], [10.06, 2.28, 3.49], [8.86, 6.24, 0.29], [2.35, 0.49, 0.99], [4.49, 4.03, 8.4], [6.97, 4.71, 1.39], [5.86, 2.14, 7.21], [8.38, 4.26, 3.87], [1.94, 2.87, 7.57], [0.6, 0.08, 5.98], [3.68, 0.74, 6.62], [8.16, 1.4, 8.44], [0.67, 8.82, 4.8], [4.89, 6.89, 0.3], [8.09, 7.5, 5.92], [7.34, 9.76, 1.4], [1.28, 8.57, 7.82], [4.5, 10.18, 8.85]], "Si": [[0.69, 10.42, 4.47], [4.79, 2.39, 3.77], [5.12, 3.22, 9.7], [6.74, 0.25, 1.14], [7.43, 8.22, 4.55], [0.45, 3.62, 0.27], [1.89, 7.3, 8.69], [1.23, 2.02, 8.78]], "Sn": [[4.55, 5.87, 7.51], [5.0, 5.11, 1.35], [10.4, 4.05, 4.32], [4.11, 7.61, 4.43], [7.66, 3.07, 7.4], [0.55, 7.16, 3.62], [3.02, 7.54, 0.99], [9.29, 1.23, 10.29], [9.21, 9.62, 2.1], [1.15, 4.75, 6.58], [7.88, 6.26, 7.51], [3.48, 0.14, 10.38], [3.87, 2.71, 6.87]]}}, "density": {"method": "The volume that VASP's r²SCAN+rVV10 gave after the learned potential's quench.", "known_error": "It was 4% from the measured density (root mean square) in 45 oxide glasses and dense films.", "g_per_cm3": 5.93}, "thermal_conductivity": {"method": "Calculated by the harmonic theory of Allen and Feldman, in r²SCAN+rVV10 without spin, by our plane-wave PAW DFT code. That relaxed the cell's atoms again at its volume, to 0.003 eV/Å, and found its force constants by perturbation theory, at 500 eV and Γ. They were interpolated to 4×4×4 wavevectors, with the long-ranged forces of the Born charges. A mode's diffusivity sums its couplings to the others by the heat flux, and we gave that sum's delta function a Gaussian's standard deviation of 1.1 meV, which is four spacings of the lower half of the modes. The modes have Bose–Einstein statistics, and the structure is frozen at every temperature. Anharmonicity, the long free paths of sound waves, any electrons' heat and a film's interfaces are left out.", "known_error": "It usually reads low, and it failed its check on films. For about 55 bulk oxide glasses at room temperature, it gave a median 0.8 of the measured value, and 0.65 to 1.1 for eight in ten. About a quarter of those were measured as diffusivities, which we multiplied by our own heat capacities. For 19 oxide and nitride films the median was 0.8 too, but that range was 0.5 to 1.6, and it predicted the changes between one laboratory's films no better than assuming none. In–Zn and In–Ga–Zn oxides read 0.45 to 0.75, and no oxide of Hf or Zr could be checked. Other temperatures are nearly unchecked, and the cold values can be much lower still, as Si₃N₄'s was at 100 K.", "at_300_k_w_per_m_k": 0.673, "along_x_y_and_z_at_300_k_w_per_m_k": [0.625, 0.694, 0.698], "by_temperature_w_per_m_k": {"100 K": 0.383, "150 K": 0.499, "200 K": 0.579, "250 K": 0.634, "300 K": 0.673, "400 K": 0.721, "500 K": 0.748, "600 K": 0.765}}, "dielectric_response": {"method": "Perturbation theory in r²SCAN+rVV10 by our DFT code, on a shifted 2×2×2 mesh, with the ions' part from the harmonic modes at Γ. One soft mode can dominate that part in a cell.", "known_error": "These weren't themselves checked against measurements. In 356 oxide cells both constants were a median 2% above those of a method in VASP, whose static constant erred by about 25% against measured oxides. That one was 1.6 to 1.8 times too high for five of nine films with much La or Zr, and only 0.4 to 0.6 of the four highest measured constants, those of Nb₂O₅, SrTa₂O₆, LaLuO₃ and a bismuth borate.", "electronic_dielectric_constant": 3.74, "static_dielectric_constant": 12.4, "mean_born_charges_e": {"Hf": 4.52, "In": 3.32, "O": -2.01, "Si": 3.39, "Sn": 4.0}}, "run_times": ["r²SCAN+rVV10 relaxation, perturbation theory with a field and Allen–Feldman sums in our DFT code (102 atoms): 567 s on 16 vCPUs (AMD EPYC)."]}